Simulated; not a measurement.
{"formula": "Cr0.75Ni0.25B", "space_group": "Cmcm", "property": "random alloy", "of": {"alloy": "Cr1-xNixB", "x": 0.25}, "method": {"name": "r²SCAN on a special quasirandom cell of 64 atoms, at 0 K and without the entropy of mixing", "program": "The DFT code, and icet 4.0 for the arrangement", "known_error": "We have no test on such alloys, and in our tests on eight alloys of two metals, the mixing energy missed the measured or fitted one by 17 meV per atom on average, and by 48 in Cu–Au."}, "notes": ["The cell's spins were started in the antiferromagnetic order that was found for CrB. No other start was tried, so a lower state may exist, and a real alloy's spins may be disordered. The mixing energy is taken from each end member's own lowest state, which for NiB has no moments.", "In our tests on metals, r²SCAN made strong magnets' moments 14% too large on average, and gave moments to many that have no magnetic order, which can also shift a mixing energy.", "The distances are means over each shared site's 7 nearest atoms.", "r²SCAN puts the magnetic metals Cr, Fe and Co too low in energy beside many of their compounds, so one that has been made can seem unstable, most of all where that element is among its competing phases. In our tests, the formation energies of CoSb, Co₂P, Zr₂Co, HfCo₂, FeGe, FeSi and Cr₃Si lay about 0.1 to 0.2 eV per atom above measured ones, but those of Pt's alloys with Cr or Fe (CrPt₃, FePt, FePt₃ and Fe₃Pt) lay about as far below."], "values": {"mixing_energy_meV_per_atom": 44.6, "interaction_parameter_eV_per_shared_site": 0.476, "formation_energy_eV_per_atom": -0.33, "net_spin_moment_μB_per_atom": null, "mean_sizes_of_spin_moments_in_atomic_spheres_μB": {"Cr": 0.71, "Ni": 0.05}, "density_g_per_cm3": 6.48, "volume_Å3_per_atom": 8.26, "volume_above_vegards_law_percent": 1.0, "mean_nearest_neighbour_distances_Å": {"Cr–B": 2.18, "Ni–B": 2.17}}, "structure": {"cell": {"a": 2.932, "b": 7.71, "c": 2.924}, "sites": [[{"Cr": 0.75, "Ni": 0.25}, "4c", 0, 0.1437, 0.25], ["B", "4c", 0, 0.434, 0.25]], "relaxed_in": "r²SCAN", "starting_structure": "one between the relaxed CrB and NiB, both begun in the structure of CrB, which is a measured one from the Crystallography Open Database"}, "ground_state": {"method": "r²SCAN", "program": "dft", "energy_above_hull_meV_per_atom": 56}, "notes_on_the_results": {"notes": ["Among measured and predicted phases the hull is of CrB (I4_1/amd), Ni4B3 (Pnma) and CrB2 (P6/mmm), and lies 11 meV per atom below the end members in this structure, from which the mixing energy is taken.", "The mixing energy takes the end members on the cell's own k-points, and would be 44.6 meV per atom with them on their usual meshes. In our tests on small cells of metals, the k-points left errors of up to 4 meV per atom in the mixing energy.", "Of its spins, 1 of the 21 on Cr ended reversed.", "The cell's net moment of 0.01 μB per atom doesn't count as a value, since it depends on how this one arrangement shares the atoms between the two directions of spin.", "The structure is the supercell's average, in CrB's symmetry, and the atoms lie up to 0.06 Å from its sites. A learned potential took the relaxation's first steps, and DFT finished it.", "The formation energy is relative to antiferromagnetic bcc Cr, ferromagnetic fcc Ni and α-rhombohedral B."]}, "run_times": {"this_property": ["r²SCAN single point, 16 runs: from 6 s (4 atoms, 270 k-points, spin-polarised) to 18 s (8 atoms, 640 k-points, spin-polarised, light settings) on 4 vCPUs (AMD EPYC), summing to 2.9 min.", "r²SCAN single point, 8 runs (8 atoms, spin-polarised): from 5 s (720 k-points, light settings) to 24 s (3,456 k-points) on 16 vCPUs, summing to 79 s.", "r²SCAN relaxation, 2 runs (4 atoms, 1,200 k-points): 9 s (6 steps) and 20 s (9 steps) on 4 vCPUs (AMD EPYC).", "r²SCAN relaxation, 6 runs: from 9 s (4 atoms, 6,912 k-points, 7 steps) to 35 s (8 atoms, 486 k-points, spin-polarised, 9 steps) on 16 vCPUs, summing to 2.0 min.", "r²SCAN single point with band energies (8 atoms, 3,456 k-points, bands at 873 k-points, spin-polarised): 27 s on 16 vCPUs (AMD EPYC).", "The learned potential PET-OMat, first guess at the structure, which DFT may not use (4 atoms): 13 s on 4 vCPUs (AMD EPYC).", "r²SCAN single point, 6 runs (4 atoms): from 8 s (270 k-points, spin-polarised) to 42 s (2,880 k-points) on 4 vCPUs (Intel Xeon), summing to 91 s.", "r²SCAN single point, 2 runs (spin-polarised): 42 s (8 atoms, 1,440 k-points) and 15 min (64 atoms, 180 k-points) on 16 vCPUs (Intel Xeon).", "r²SCAN relaxation, 3 runs (4 atoms): from 8 s (480 k-points, 3 steps) to 17 s (1,200 k-points, 7 steps) on 4 vCPUs (Intel Xeon), summing to 37 s.", "r²SCAN relaxation, 2 runs: 12 s (4 atoms, 6,600 k-points, 9 steps) and 6.9 min (64 atoms, 100 k-points, spin-polarised, 5 steps) on 16 vCPUs (AMD EPYC).", "r²SCAN single point with band energies (4 atoms, 1,440 k-points, bands at 1,002 k-points): 13 s on 4 vCPUs (Intel Xeon).", "The learned potential PET-OMat, relaxations of the shaken end members, with the choice of their supercell (64 atoms): 27 s on 4 vCPUs (AMD EPYC).", "icet and the learned potential PET-OMat, search for a special quasirandom structure, and its relaxation to start DFT from (64 atoms): 46 s on 4 vCPUs (AMD EPYC).", "Together these used 7.5 vCPU-hours.", "Its runs, timed or not, include those on its pure end members."]}}